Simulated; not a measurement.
{"formula": "CsK2ZrCl8", "space_group": "P2/m", "property": "electric field gradients and quadrupole couplings", "method": {"name": "r²SCAN+rVV10", "program": "dft", "known_error": "In our tests on 74 crystals, none a known magnet or with a U, 83 quadrupole couplings lay typically 10% from the measured ones, but small ones can be far off, and in four salts with nearly degenerate d orbitals Fe's Mössbauer splittings were mostly 1.6 to 3 times too large."}, "notes": ["The gradients are for atoms at rest. Vzz is the tensor's principal value of largest size. A coupling is the size of eQVzz/h, for the isotope's tabulated quadrupole moment Q (Stone, IAEA, INDC(NDS)-0833, 2021). A site's number counts its element's sites in the structure's order.", "The gradients are those of the magnetic state, whose order, uneven filling of the orbitals or slight distortion can give a site a gradient or an asymmetry that the structure's symmetry forbids. Where it makes a site's atoms differ, the largest is given. An NQR line leaves out the hyperfine field of that order, which would split it.", "The remaining notes are on the crystal's structure and ground state.", "r²SCAN+rVV10 can choose the wrong magnetic order, or give one to a crystal that really has none."], "caution": "The crystal's structure or ground state is in some doubt; see the notes after the results.", "structure": {"cell": {"a": 5.619, "b": 6.9, "c": 9.134, "beta": 107.85}, "sites": [["Cs", "1a", 0, 0, 0], ["K", "2n", 0.3523, 0.5, 0.6903], ["Zr", "1c", 0, 0, 0.5], ["Cl", "2m", 0.3632, 0, 0.737], ["Cl", "2n", 0.2404, 0.5, 0.9995], ["Cl", "4o", 0.1819, 0.2547, 0.3779]], "relaxed_in": "r²SCAN+rVV10", "starting_structure": "a calculated one from the Alexandria database"}, "values": {"sites": {"Cs": {"Vzz_1e21_V_per_m2": 2.2, "asymmetry": 0.48, "isotope": "133Cs", "quadrupole_coupling_size_MHz": 0.182, "highest_NQR_line_MHz": 0.038}, "K": {"Vzz_1e21_V_per_m2": -1.3, "asymmetry": 0.55, "isotope": "39K", "quadrupole_coupling_size_MHz": 1.89, "highest_NQR_line_MHz": 0.992}, "Zr": {"Vzz_1e21_V_per_m2": 2.02, "asymmetry": 0.46, "isotope": "91Zr", "quadrupole_coupling_size_MHz": 8.61, "highest_NQR_line_MHz": 2.48}, "Cl1": {"Vzz_1e21_V_per_m2": 5.98, "asymmetry": 0.39, "Vzz_axis": "towards a neighbouring Zr", "isotope": "35Cl", "quadrupole_coupling_size_MHz": 11.8, "highest_NQR_line_MHz": 6.05}, "Cl2": {"Vzz_1e21_V_per_m2": 26.6, "asymmetry": 0.01, "Vzz_axis": "along a (towards a neighbouring Cl)", "isotope": "35Cl", "quadrupole_coupling_size_MHz": 52.5, "highest_NQR_line_MHz": 26.2}, "Cl3": {"Vzz_1e21_V_per_m2": 5.44, "asymmetry": 0.2, "Vzz_axis": "towards a neighbouring Zr", "isotope": "35Cl", "quadrupole_coupling_size_MHz": 10.7, "highest_NQR_line_MHz": 5.4}}}, "ground_state": {"method": "r²SCAN+rVV10", "program": "dft", "energy_above_hull_meV_per_atom": 38, "magnetic_order": "antiferromagnetic"}, "notes_on_the_results": {"notes": ["By Löwdin's projections, Cl1's p orbital along the axis of Vzz holds 1.74 electrons, and the two across it 1.86 each on average; Cl2's p orbital along the axis of Vzz holds 1.48 electrons, and the two across it 1.94 each on average; Cl3's p orbital along the axis of Vzz holds 1.76 electrons, and the two across it 1.87 each on average. These counts move charge from anions to cations, so they compare only between sites with like neighbours, and to about 0.03 electron. In our tests such counts followed large changes of a gradient, but not always those of about 10%.", "The remaining notes are on the crystal's structure and ground state.", "The crystal's relaxation began in space group P-1 with 12 atoms in the primitive cell, and ended within 0.03 Å of the higher symmetry of space group P2/m.", "Where a spin is spread over several atoms, as here, the gap in r²SCAN+rVV10 was typically about half of HSE06's in our tests."]}, "run_times": {"this_property": ["r²SCAN+rVV10 single point with electric field gradients (24 atoms, 60 k-points, spin-polarised): 36 s on 16 vCPUs (AMD EPYC).", "r²SCAN+rVV10 single point (24 atoms, 60 k-points, spin-polarised): 63 s on 16 vCPUs (Intel Xeon).", "Together these used 26 vCPU-minutes."]}}